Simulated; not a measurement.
{"formula": "Cu3VTe4", "space_group": "P-43m", "property": "Pockels effect", "method": {"name": "r²SCAN perturbation theory for χ⁽²⁾, the Raman tensors and the Born charges, and r²SCAN+rVV10 finite displacements for the vibrations at Γ, in a clamped cell at 0 K and at low optical frequency", "program": "The DFT code, with our own scripts for combining those by Veithen, Gonze and Ghosez's formula", "known_error": "In our tests on three crystals whose gaps in r²SCAN are under 1.5 eV, CdSe's r was 0.9 times the measured one, GaAs's 1.4 times, and CuCl's had the wrong sign."}, "notes": ["r is in Voigt's notation, with x, y and z along a, b and c. Symmetry gives the entries that aren't listed, and all change sign in the inverted crystal.", "Each largest value is over all polarisations of the light and directions of the field. The field's sense, which isn't given, is the one that makes r positive, and its parts' signs follow that.", "A field E changes the refractive index n by −n³rE/2.", "Copper's filled 3d levels lie too high in r²SCAN, which often makes the gap far too narrow, so the electrons' response may be several times too large.", "A direction in square brackets is a lattice vector's.", "The values leave out spin–orbit coupling.", "The remaining notes are on the crystal's structure and ground state.", "r²SCAN+rVV10 puts Cu's and Ag's filled d levels too high, so such a compound's gap is typically 0.6 to 1.1 eV too narrow, and can close."], "values": {"largest_r_pm_per_V": 0.59, "largest_n3r_pm_per_V": 20.6, "largest_n3r_over_the_permittivity_along_the_field_pm_per_V": 1.8, "of_the_largest_r": {"light_polarised": "along [111]", "field": "along [111]", "electrons_part_pm_per_V": 1.25, "ions_part_pm_per_V": -0.66, "clamped_permittivity_along_the_field": 11.4, "vibrations_that_give_most": [{"frequency_cm-1": 98, "part_pm_per_V": -0.68, "kinetic_energy": "73% on Te and 22% on Cu"}]}, "r_pm_per_V": {"r41": 0.51}, "electrons_parts_pm_per_V": {"r41": 1.08}, "ions_parts_pm_per_V": {"r41": -0.57}, "refractive_index": 3.266}, "structure": {"cell": {"a": 5.846}, "sites": [["Cu", "3c", 0, 0.5, 0.5], ["V", "1b", 0.5, 0.5, 0.5], ["Te", "4e", 0.2467, 0.2467, 0.2467]], "relaxed_in": "r²SCAN+rVV10", "starting_structure": "a calculated one from the Materials Project"}, "ground_state": {"method": "r²SCAN+rVV10", "program": "dft", "energy_above_hull_meV_per_atom": 0, "magnetic_order": "none"}, "notes_on_the_results": {"notes": ["The electrons' response keeps r²SCAN's own gap, which is about 0.7 eV on its k-mesh, though a mesh can miss the band edges. The cell is clamped, as above its acoustic resonances, so the part that a piezoelectric strain adds is left out.", "The product n³r is largest for about the same light and field as r.", "The ratio of n³r to the clamped permittivity along the field is largest for about the same light and field as r."]}, "run_times": {"this_property": ["r²SCAN DFPT Raman tensors and χ⁽²⁾ with their ground state (8 atoms, 4×4×4 k-mesh, 7×7×7 k-mesh for the density and further k-points of its own for the field's response): 49 s on 16 vCPUs (AMD EPYC).", "r²SCAN+rVV10 finite-difference Γ-point phonons with their ground state (8 atoms, 108 k-points): 79 s on 4 vCPUs (Intel Xeon 6975P-C).", "r²SCAN DFPT permittivity and Born charges with their ground state (8 atoms, 108 k-points, further k-points of its own for the field's response): 46 s on 4 vCPUs (Intel Xeon 6975P-C).", "Together these used 21 vCPU-minutes."]}}